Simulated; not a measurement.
{"formula": "C22H36CdN6O10S4", "space_group": "P-1", "property": "relaxed structure and formation energy", "method": {"name": "r²SCAN+rVV10", "program": "dft", "known_error": "On molecular and organic crystals with hydrogen in our tests, none with a Hubbard U, it put 14 formation energies 0.1 eV per atom below their measured enthalpies, and made volumes 5% too small, on average. Its competing phases and elements may have used any of our builds. Put on one zero, their energies agreed within 0.13 meV per atom in nine of ten, but about one magnetic run in fifty ended in another state."}, "notes": ["The hull is built from a list of measured and predicted phases of these elements, in the same method. Most of those were relaxed by a learned potential and then loosely by DFT, which in a few left the potential's cell as it was.", "The formation energy leaves out zero-point energy, which matters with so much hydrogen.", "The cohesive energy is relative to free atoms, and not to free molecules.", "An organic compound can lie far above the hull and still keep, since its bonds change only over high barriers.", "The groups are judged by their atoms' distances, and leave out bonds to metals.", "A label such as N1 counts that element's sites, in the structure's order.", "The formation energy is relative to N₂ molecules, H₂ molecules, hcp Cd, graphite, O₂ molecules and orthorhombic S₈.", "Our list of phases has no other structure of this formula, so none was compared.", "In a crystal of molecules, the gap in r²SCAN+rVV10 was typically 35 to 45% narrower than by G₀W₀ in our tests."], "structure": {"cell": {"a": 8.347, "b": 9.334, "c": 10.503, "alpha": 97.54, "beta": 111.92, "gamma": 101.89}, "sites": [["N", "2i", 0.1324, 0.7726, 0.8329], ["N", "2i", 0.2498, 0.7268, 0.3545], ["N", "2i", 0.2712, 0.3142, 0.8636], ["H", "2i", 0.0179, 0.4478, 0.8634], ["H", "2i", 0.0594, 0.6673, 0.038], ["H", "2i", 0.0829, 0.3648, 0.6872], ["H", "2i", 0.0966, 0.0994, 0.6237], ["H", "2i", 0.132, 0.4823, 0.4544], ["H", "2i", 0.1571, 0.2094, 0.5137], ["H", "2i", 0.1801, 0.5019, 0.2386], ["H", "2i", 0.2182, 0.7235, 0.6031], ["H", "2i", 0.3102, 0.433, 0.7185], ["H", "2i", 0.305, 0.4008, 0.4483], ["H", "2i", 0.3296, 0.0453, 0.8091], ["H", "2i", 0.3368, 0.9282, 0.5069], ["H", "2i", 0.411, 0.5904, 0.3391], ["H", "2i", 0.4509, 0.8093, 0.7102], ["H", "2i", 0.4441, 0.8819, 0.17], ["H", "2i", 0.4901, 0.265, 0.0136], ["H", "2i", 0.4579, 0.6218, 0.097], ["H", "2i", 0.5086, 0.8456, 0.5013], ["Cd", "1a", 0, 0, 0], ["C", "2i", 0.0073, 0.6659, 0.1192], ["C", "2i", 0.146, 0.7783, 0.2515], ["C", "2i", 0.1736, 0.3018, 0.9379], ["C", "2i", 0.1967, 0.1947, 0.6214], ["C", "2i", 0.2102, 0.3372, 0.7194], ["C", "2i", 0.2689, 0.5062, 0.4587], ["C", "2i", 0.2769, 0.5761, 0.3381], ["C", "2i", 0.3541, 0.7414, 0.6065], ["C", "2i", 0.3715, 0.8226, 0.4941], ["C", "2i", 0.426, 0.1413, 0.8033], ["C", "2i", 0.4458, 0.2812, 0.9067], ["O", "2i", 0.0469, 0.8029, 0.7201], ["O", "2i", 0.1592, 0.6461, 0.8373], ["O", "2i", 0.1962, 0.8719, 0.9484], ["O", "2i", 0.3662, 0.1633, 0.6632], ["O", "2i", 0.3944, 0.601, 0.5905], ["S", "2i", 0.1589, 0.9628, 0.2635], ["S", "2i", 0.2492, 0.2618, 0.0997]], "relaxed_in": "r²SCAN+rVV10", "before_relaxation": {"source": "a measured one from the Crystallography Open Database", "space_group": "P-1", "cell": {"a": 8.564, "b": 9.404, "c": 10.519, "alpha": 97.48, "beta": 112.43, "gamma": 100.83}, "sites": [["N", "2i", 0.1324, 0.7702, 0.837], ["N", "2i", 0.2512, 0.7276, 0.3542], ["N", "2i", 0.2651, 0.3067, 0.8643], ["H", "2i", 0.0089, 0.4321, 0.8568], ["H", "2i", 0.0526, 0.6625, 0.047], ["H", "2i", 0.0897, 0.3516, 0.6884], ["H", "2i", 0.115, 0.1071, 0.6245], ["H", "2i", 0.152, 0.4949, 0.4561], ["H", "2i", 0.1608, 0.2068, 0.5246], ["H", "2i", 0.1847, 0.5133, 0.2471], ["H", "2i", 0.2403, 0.7301, 0.6027], ["H", "2i", 0.2897, 0.4194, 0.7165], ["H", "2i", 0.2951, 0.4103, 0.4486], ["H", "2i", 0.3426, 0.052, 0.8096], ["H", "2i", 0.3459, 0.9187, 0.5053], ["H", "2i", 0.3917, 0.581, 0.3334], ["H", "2i", 0.4434, 0.8048, 0.7007], ["H", "2i", 0.458, 0.8819, 0.1633], ["H", "2i", 0.4735, 0.2544, 0.0067], ["H", "2i", 0.4736, 0.6393, 0.0861], ["H", "2i", 0.4952, 0.8405, 0.4997], ["Cd", "1a", 0, 0, 0], ["C", "2i", 0.008, 0.6673, 0.1211], ["C", "2i", 0.1441, 0.779, 0.2526], ["C", "2i", 0.1686, 0.2956, 0.9366], ["C", "2i", 0.2002, 0.1931, 0.6227], ["C", "2i", 0.2069, 0.3323, 0.7194], ["C", "2i", 0.2708, 0.509, 0.4587], ["C", "2i", 0.2771, 0.5765, 0.337], ["C", "2i", 0.3597, 0.7428, 0.6069], ["C", "2i", 0.3742, 0.8219, 0.4929], ["C", "2i", 0.426, 0.1394, 0.8078], ["C", "2i", 0.4378, 0.2743, 0.9108], ["O", "2i", 0.0471, 0.7928, 0.7205], ["O", "2i", 0.1628, 0.6473, 0.8502], ["O", "2i", 0.1927, 0.8743, 0.9473], ["O", "2i", 0.3691, 0.1643, 0.6673], ["O", "2i", 0.3951, 0.6013, 0.5906], ["S", "2i", 0.1507, 0.9614, 0.2655], ["S", "2i", 0.2401, 0.2545, 0.0991]]}}, "values": {"formation_energy_eV_per_atom": -0.22, "energy_above_hull_meV_per_atom": 323, "cohesive_energy_eV_per_atom": 4.33, "band_gap_eV": 2.88, "gap_is_direct": false, "least_direct_gap_eV": 2.92, "density_g_per_cm3": 1.8, "volume_Å3_per_atom": 9.15, "magnetic_order": "none", "covalent_groups_of_non_metals_per_formula_unit": {"NO3": 2, "C11H18N2O2S2": 2}, "dimensions_of_bonding": 0, "is_polar": false, "nearest_neighbours_Å": {"H–C": 1.08, "N–O": 1.24, "N–C": 1.32, "C–O": 1.42, "C–S": 1.69, "Cd–O": 2.39}, "neighbours": {"N1": "3 O (1 at 1.24, 1 at 1.25 and 1 at 1.28 Å)", "N2 and N3": "3 C at 1.32 to 1.47 Å", "H1, H2, H3, H4, H5, H6, H7, H8, H9, H10, H11, H12, H13, H14, H15, H16, H17 and H18": "1 C at 1.08 to 1.10 Å", "Cd": "2 O at 2.39 Å (180° apart) and 4 S (2 at 2.65 and 2 at 2.69 Å) [CdO₂S₄ octahedron, angles 84 to 96°]", "C1": "2 H at 1.09 Å (109° apart) and 2 C at 1.51 Å (C–C–C 114°)", "C2 and C3": "1 N at 1.32 to 1.33 Å, 1 C at 1.51 Å and 1 S at 1.69 to 1.70 Å", "C4, C6, C8 and C10": "2 H at 1.09 to 1.10 Å (109 to 110° apart), 1 O at 1.42 Å and 1 C at 1.51 to 1.53 Å (O–C–C 110 to 111°)", "C5, C7, C9 and C11": "2 H at 1.08 to 1.10 Å (108 to 109° apart), 1 N at 1.47 Å and 1 C at 1.51 to 1.53 Å (N–C–C 108 to 111°)", "O1 and O2": "1 N at 1.24 to 1.25 Å", "O3": "1 N at 1.28 Å and 1 Cd at 2.39 Å (N–O–Cd 118°)", "O4 and O5": "2 C at 1.42 Å (109 to 111° apart)", "S1 and S2": "1 C at 1.69 to 1.70 Å and 1 Cd at 2.65 to 2.69 Å (C–S–Cd 90 to 107°)"}, "lowest_mixture_of_other_formulas": [{"formula": "(NH4)2CO3·H2O", "space_group": "Pnma", "share_of_atoms": 0.287, "formation_energy_eV_per_atom": -0.855, "structure_is_from": "OQMD"}, {"formula": "C", "share_of_atoms": 0.262}, {"formula": "(NH4)2S", "space_group": "Fm-3m", "share_of_atoms": 0.186, "formation_energy_eV_per_atom": -0.377, "structure_is_from": "OQMD"}, {"formula": "H2O", "space_group": "R-3", "share_of_atoms": 0.177, "formation_energy_eV_per_atom": -1.067, "structure_is_from": "the Materials Project"}, {"formula": "(NH4)2S5", "space_group": "P2_1/c", "share_of_atoms": 0.063, "formation_energy_eV_per_atom": -0.3, "structure_is_from": "the Materials Project"}, {"formula": "CdS", "space_group": "P6_3mc", "share_of_atoms": 0.025, "formation_energy_eV_per_atom": -0.786, "structure_is_from": "the Materials Project"}], "energy_above_that_mixture_meV_per_atom": 323}, "measured": ["Measured at 100 K: a = 8.564 Å, b = 9.404 Å, c = 10.519 Å, α = 97.48°, β = 112.43° and γ = 100.83° (Ramasamy et al., Dalton Transactions, 2009; COD 7000786). The relaxed volume is 3.6% smaller. In the measured cell, the relaxed fractional coordinates put every atom but H within 0.13 Å of its measured place, and every H within 0.26 Å. A measured place of H is often rough, above all where it was found with X-rays, which hardly see H and put it too near the atom that it is bonded to."], "notes_on_the_results": {"notes": ["DFT reaches this structure both by itself and after a learned potential has taken the relaxation's first steps. No distortion of lower symmetry was looked for, except any that an order of spins or orbitals brings, so the crystal may be unstable against one.", "Through its 3 O, N1 shares a corner with 1 Cd. Through its 2 O and 4 S, Cd shares corners with 2 N. That count leaves out C.", "The strongest bonds, judged by their lengths, form separate CdC₂₂O₁₀N₆H₃₆S₄ groups, and the shortest contact between those is H–O at 2.09 Å. Between atoms other than H it is C–O at 3.13 Å.", "No moments survive from a start with parallel spins.", "The band gap is indirect, from the zone-boundary point k = (0, 0.5, 0) to the zone-boundary point k = (0.5, 0, −0.5). The least direct gap lies at the zone-boundary point k = (0.5, 0, −0.5). Here k is in the reciprocal axes of the conventional cell."]}, "run_times": {"relaxation_and_ground_state": ["The learned potential PET-MAD, first guess at the structure, which DFT may not use (79 atoms): 41 s on 4 vCPUs (Intel Xeon).", "r²SCAN+rVV10 single point, 2 runs (79 atoms, spin-polarised): 35 s (12 k-points) and 36 s (18 k-points) on 16 vCPUs (Intel Xeon).", "r²SCAN+rVV10 relaxation, 4 runs (79 atoms): from 30 s (12 k-points, 8 steps) to 68 s (64 k-points, 2 steps) on 16 vCPUs (Intel Xeon), summing to 3.4 min.", "r²SCAN+rVV10 single point with band energies, 3 runs (79 atoms, 18 k-points): from 23 s (bands at 30 k-points) to 66 s (bands at 68 k-points) on 16 vCPUs, summing to 2.0 min.", "Together these used 1.8 vCPU-hours."]}}